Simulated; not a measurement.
{"subject": "Segregation of Al in place of Si to the (103)[010] symmetric tilt boundary of WSi2 (C11b)", "series": ["Guests in place of Si at the (103)[010] symmetric tilt boundary of WSi2 (C11b), in which the guest changes", "Al in place of Si at the grain boundaries of WSi2 (C11b), in which the boundary changes"], "method": "Plane-wave PAW r²SCAN, at a cutoff of 330 eV, with no spin–orbit coupling, zero-point energy or entropy. The periodic cell has 210 sites and one guest for every 1.00 nm² of the boundary, 10.1 Å from its images. Its size is fixed, and its second boundary, whose atoms are held, is 14.2 Å away. The learned potential PET-MAD proposed forms at the boundary from 36 starts. r²SCAN relaxed 4 of those forms, mostly the likeliest to be lowest. The perfect crystal, in a cell of 81 sites, was searched likewise. Throughout, the perfect crystal included, the guest replaces one Si atom. It may prefer another sort of site, which isn't compared here. A guest beside a vacancy wasn't tried, and a large one may lie lower there. Relaxations ran to 0.015 eV/Å, looser than the program's default, on 4 k-points with a Gaussian smearing of 0.25 eV. Each energy is a single point on 19 k-points, at a smearing of 0.15 eV, with a search for lower electronic states, extrapolated to no smearing. In those the program solves a few k-points and interpolates to the rest, which isn't its default, and the search's trials take a coarser mesh. The other cells' meshes are about as dense. The other methods are such single points on r²SCAN's lowest structures, scaled to their own volume of WSi2: PBEsol (330 eV, lengths × 0.9988) and RPBE (330 eV, lengths × 1.011). Neighbours are an element's atoms up to 1.25 times as far as its nearest. A segregation energy is a form's energy less that of the guest's lowest form in the perfect crystal, so a negative one means that the boundary binds it. The perfect crystal's lowest form was also relaxed in r²SCAN in a cell of 432 sites. That changes its lowest energy by -0.07 eV in r²SCAN, -0.06 eV in PBEsol and -0.06 eV in RPBE, and the segregation energies count from there. Whether the guest would dissolve or precipitate isn't tested.", "known_errors": "In our tests on 6 cases in conducting compounds, twice the area moved the lowest segregation energy by 0.03 eV on average (3% of the mean size, and at most 0.05 eV), and the change in the work of separation by 0.02 eV on average (2% of the mean size, and at most 0.03 eV). Harder searches on other potentials found a form over 0.05 eV lower, in the bulk or at the boundary, in 1 of 20 random cases, and on the faces in 1 of 20. The wider cells were of NiAl, RuAl and TiN, the searches were in those, ZrN and TaN, and neither had a silicide or an antisite. In MoSi2 and WSi2 a defect's energy can converge slowly with the cell's size. So a weak binding's sign may differ at a lower coverage. ", "lab_check": "Too few measurements could be compared to pass or fail our segregation energies in conducting compounds. Against the only one, a loosely measured free energy in NiAl, r²SCAN bound the guest too strongly, by 438% of the measured size.", "clean_boundary": {"method": "r²SCAN", "crystal": "C11b", "disorientation_deg": 78.16, "energy_J_m2": 0.89, "excess_volume_A": 0.03, "work_of_separation_J_m2": 4.23, "roomiest_hole_radius_A": 1.75, "roomiest_hole_radius_in_the_bulk_A": 1.74, "repeat_in_coincidence_cells": 1, "found_by": "A search of 1,704 trials on interatomic potentials, ranked by the learned PET-MAD, varied the grains' slide, the boundary's number of atoms and its repeat, at the crystal's composition. r²SCAN relaxed the lowest candidates, and this is the lowest of those that ended soundly, or the simplest that ties with it."}, "in_the_perfect_crystal": [{"form": "in place of Si", "r²SCAN": {"site_without_the_guest": {"neighbours": "9 Si at a mean 2.88 Å and 5 W at a mean 2.61 Å", "Voronoi_volume_A3": 13.4}, "guest_to_neighbours_A": {"Si": [2.57, 2.61, 2.61, 2.61, 2.61, 3.19, 3.19, 3.19, 3.19], "W": [2.63, 2.66, 2.66, 2.66, 2.66]}, "guest_Voronoi_volume_A3": 13.6, "largest_move_of_the_host_A": 0.04, "guest_Bader_charge_e": 2.08}}], "at_the_boundary": [{"form": "in place of Si, on the plane", "such_places_per_nm2": 5.02, "r²SCAN": {"site_without_the_guest": {"neighbours": "6 Si at a mean 2.82 Å and 6 W at a mean 2.62 Å", "Voronoi_volume_A3": 13.5}, "guest_to_neighbours_A": {"Si": [2.59, 2.59, 2.64, 2.64, 3.15, 3.15, 3.18, 3.19], "W": [2.67, 2.67, 2.67, 2.67, 2.67, 2.67]}, "guest_Voronoi_volume_A3": 13.9, "largest_move_of_the_host_A": 0.05, "guest_Bader_charge_e": 2.05, "segregation_energy_eV": -0.35}}, {"form": "in place of Si, 2.0 Å from the plane", "such_places_per_nm2": 10.05, "r²SCAN": {"site_without_the_guest": {"neighbours": "9 Si at a mean 2.89 Å and 5 W at a mean 2.62 Å", "Voronoi_volume_A3": 13.5}, "guest_to_neighbours_A": {"Si": [2.59, 2.6, 2.6, 2.62, 2.62, 3.19, 3.19, 3.2, 3.21], "W": [2.64, 2.67, 2.67, 2.67, 2.67]}, "guest_Voronoi_volume_A3": 13.7, "largest_move_of_the_host_A": 0.06, "guest_Bader_charge_e": 2.09, "segregation_energy_eV": -0.18}}, {"form": "in place of Si, 2.0 Å from the plane", "such_places_per_nm2": 10.05, "r²SCAN": {"site_without_the_guest": {"neighbours": "9 Si at a mean 2.88 Å and 5 W at a mean 2.61 Å", "Voronoi_volume_A3": 13.5}, "guest_to_neighbours_A": {"Si": [2.57, 2.61, 2.61, 2.62, 2.62, 3.18, 3.18, 3.19, 3.2], "W": [2.64, 2.67, 2.67, 2.67, 2.67]}, "guest_Voronoi_volume_A3": 13.7, "largest_move_of_the_host_A": 0.07, "guest_Bader_charge_e": 2.08, "segregation_energy_eV": -0.1}}, {"form": "in place of Si, on the plane", "such_places_per_nm2": 5.02, "r²SCAN": {"site_without_the_guest": {"neighbours": "4 W at a mean 2.62 Å and 10 Si at a mean 2.86 Å", "Voronoi_volume_A3": 13.6}, "guest_to_neighbours_A": {"Si": [2.6, 2.61, 2.61, 2.61, 2.66, 2.67, 3.18, 3.18, 3.2, 3.2], "W": [2.65, 2.65, 2.68, 2.68]}, "guest_Voronoi_volume_A3": 13.7, "largest_move_of_the_host_A": 0.07, "guest_Bader_charge_e": 2.06, "segregation_energy_eV": -0.01}}], "lowest_form": {"segregation_energy_eV": {"r²SCAN": -0.35, "PBEsol": -0.29, "RPBE": -0.24}, "agreement": "The methods agree on the sign. In r²SCAN, PBEsol and RPBE the boundary binds the guest. They span 0.11 eV, or 31% of the largest."}, "cohesion": {"method": "The cell is parted at the weakest cut that was found for the clean boundary (others may be as weak) by 13 Å of vacuum, with a dipole correction, and relaxed. The change in the work of separation is the guest's energy on the faces less that in its lowest form at the boundary (Rice and Wang's measure), so a positive one strengthens it and a negative one embrittles it. This is ideal brittle parting, with no plasticity, and it matters only as far as the guest gathers there. r²SCAN relaxed 3 of the potential's forms on the faces.", "lab_check": "Too few measurements could be compared to pass or fail our changes to cohesion in conducting compounds. r²SCAN had the right sign for 0 of 2 guests that mechanical tests find to strengthen NiAl's boundaries, or for 2 of 2 with the guest left where the cut finds it. No other compound was checked.", "with_the_guest_in_its_lowest_form_on_or_just_under_either_face": {"form": "in place of Si, in the outermost plane of a face that ends in Si and W", "r²SCAN": {"site_without_the_guest": {"neighbours": "4 W at a mean 2.62 Å and 5 Si at a mean 2.90 Å"}, "guest_to_neighbours_A": {"W": [2.7, 2.7, 2.77, 2.77], "Si": [2.7, 2.72, 2.72, 3.18, 3.18, 3.29]}, "largest_move_of_the_host_A": 0.05, "guest_Bader_charge_e": 1.31, "change_in_work_function_eV": -0.02, "segregation_energy_eV": 0.1}, "change_in_work_of_separation_eV_per_guest": {"r²SCAN": 0.46, "PBEsol": 0.35, "RPBE": 0.38}, "at_this_coverage": {"r²SCAN": {"J_m2": 0.07, "percent_of_the_clean_work": 1.8}}, "agreement": "The methods agree on the sign. In r²SCAN, PBEsol and RPBE it raises the work of separation of the boundary. They span 0.11 eV, or 24% of the largest."}, "with_the_guest_left_where_that_cut_finds_it": "the same form"}, "structure": {"about": "The lowest form at the boundary, relaxed in r²SCAN, in Å, from the guest outwards. The boundary is normal to z.", "cell": [[8.029, -6.199, 0.0], [8.029, 6.199, 0.0], [0.0, 0.0, 28.349]], "atoms": "Al 0.00 0.00 0.00; Si 0.00 -1.65 2.00; Si 0.00 -1.65 -2.00; Si 1.63 2.08 0.00; Si -1.63 2.08 0.00; W -1.63 0.40 2.07; W -1.63 0.40 -2.07; W 1.64 0.40 2.07; W 1.63 0.40 -2.07; W 1.62 -2.12 0.00; W -1.62 -2.12 0.00; Si 0.00 2.43 2.01; Si 0.00 2.43 -2.01; Si 3.18 -0.08 0.00; Si -3.18 -0.08 0.00; W 0.00 4.11 0.00; Si 0.00 0.82 4.05; Si 0.00 0.82 -4.05; Si 0.00 -4.15 0.00; Si 3.21 -1.67 -2.03; Si -3.21 -1.67 2.03; Si 3.21 -1.67 2.03; Si -3.21 -1.67 -2.03; Si 3.22 2.45 2.03; Si 3.22 2.45 -2.03; Si -3.22 2.45 2.03; Si -3.22 2.45 -2.03; Si 1.60 -1.26 4.06; Si -1.60 -1.26 4.06; Si 1.60 -1.26 -4.06; Si -1.61 -1.26 -4.06; Si 1.60 -3.75 2.03; Si 1.60 -3.75 -2.03; Si -1.60 -3.75 2.03; Si -1.60 -3.75 -2.03; Si 1.60 4.53 2.03; Si 1.60 4.53 -2.03; Si -1.60 4.53 2.03; Si -1.60 4.53 -2.03; W -1.60 2.88 4.05; W 1.60 2.88 4.05; W 1.60 2.88 -4.05; W -1.60 2.88 -4.05; Si -3.21 0.82 4.05; Si 3.21 0.82 4.05; Si 3.21 0.82 -4.05; Si -3.21 0.82 -4.05; W 0.00 -3.32 4.05; W 0.00 -3.32 -4.05; Si -4.82 2.06 0.00; Si 4.82 2.06 0.00; W -4.82 0.39 2.04; W 4.82 0.39 2.04; W -4.82 0.39 -2.04; W 4.82 0.39 -2.04; W 4.82 -2.09 0.00; W -4.82 -2.09 0.00; W 0.00 -0.83 6.08; W 0.00 -0.83 -6.08; W -3.21 -3.32 4.06; W 3.21 -3.32 4.06; W 3.21 -3.32 -4.06; W -3.21 -3.32 -4.06; W 0.00 -5.81 -2.04; W 0.00 -5.81 2.04; Si 0.00 4.93 4.06; Si 0.00 4.93 -4.06; Si 1.61 1.23 6.08; Si -1.61 1.23 6.08; Si 1.61 1.23 -6.08; Si -1.61 1.23 -6.08; Si 6.42 -0.07 0.00; Si -6.42 -0.07 0.00; Si 4.82 -1.26 4.06; Si 4.82 -1.26 -4.06; Si -4.82 -1.26 4.06; Si -4.82 -1.26 -4.06; Si -1.61 -2.89 6.06; Si 1.61 -2.89 6.06; Si 0.00 3.31 6.06; Si 1.61 -2.89 -6.07; Si -1.61 -2.89 -6.07; Si 0.00 3.31 -6.06; W -3.21 -0.83 6.08; W 3.21 -0.83 6.08; W 3.21 -0.83 -6.08; W -3.21 -0.83 -6.08; Si -3.21 3.31 6.06; Si 3.21 3.31 6.06; Si 3.21 3.31 -6.06; Si -3.21 3.31 -6.06; Si 6.42 0.82 4.05; Si -6.42 0.82 4.05; Si 6.42 0.82 -4.05; Si -6.42 0.82 -4.05; Si 0.00 -4.97 6.08; Si 0.00 -4.97 -6.08; Si -4.82 1.23 6.08; Si 4.82 1.23 6.08; Si 4.82 1.23 -6.09; Si -4.82 1.23 -6.09; Si -1.61 -0.40 8.09; Si 1.61 -0.40 8.09; Si -1.61 -0.40 -8.09; Si 1.61 -0.40 -8.09; W 0.00 1.66 8.10; W 0.00 1.66 -8.10; Si 0.00 -2.48 8.11; Si 0.00 -2.48 -8.11; W 3.21 1.66 8.10; W -3.21 1.66 8.10; W 3.21 1.66 -8.10; W -3.21 1.66 -8.10; W -6.42 -0.83 6.08; W 6.42 -0.83 6.08; W 6.42 -0.83 -6.08; W -6.42 -0.83 -6.08; Si 1.61 3.72 8.11; Si -1.61 3.72 8.11; Si 1.61 3.72 -8.11; Si -1.61 3.72 -8.11; Si 3.21 -2.48 8.11; Si -3.21 -2.48 8.11; Si 3.21 -2.48 -8.11; Si -3.21 -2.48 -8.11; W 1.61 -4.54 8.10; W -1.61 -4.54 8.10; W 1.60 -4.54 -8.10; W -1.61 -4.54 -8.10; Si -4.82 -0.40 8.09; Si 4.82 -0.40 8.09; Si -4.82 -0.40 -8.09; Si 4.82 -0.40 -8.09; Si 0.00 5.80 8.09; Si 0.00 5.80 -8.09; Si 0.00 0.01 10.13; Si 0.00 0.01 -10.13; Si -1.61 2.10 10.11; Si 1.61 2.10 10.11; Si 1.61 2.10 -10.11; Si -1.61 2.10 -10.11; W 1.61 -2.04 10.12; W -1.61 -2.04 10.12; W 1.61 -2.04 -10.12; W -1.61 -2.04 -10.12; Si 3.21 0.01 10.12; Si -3.21 0.01 10.13; Si -3.21 0.01 -10.13; Si 3.21 0.01 -10.13; Si 0.00 -4.10 10.11; Si 0.00 -4.10 -10.11; W 0.00 4.16 10.12; W 0.00 4.16 -10.12; Si -4.82 2.10 10.11; Si 4.82 2.10 10.11; Si -4.82 2.10 -10.11; Si 4.82 2.10 -10.11; W -4.82 -2.04 10.12; W 4.82 -2.04 10.12; W -4.82 -2.04 -10.12; W 4.82 -2.04 -10.12; Si -6.42 0.01 10.12; Si 6.42 0.01 10.13; Si -6.42 0.01 -10.13; Si 6.42 0.01 -10.13; W -1.61 0.44 12.13; W 1.61 0.44 -12.13; W 1.61 0.44 12.13; W -1.61 0.44 -12.13; Si 0.00 -1.62 12.15; Si 0.00 -1.62 -12.15; Si 0.00 2.50 12.15; Si 0.00 2.50 -12.15; Si 3.21 -1.62 12.15; Si -3.21 -1.62 12.15; Si 3.21 -1.62 -12.15; Si -3.21 -1.62 -12.15; Si 1.61 -3.70 12.15; Si -1.61 -3.70 12.15; Si 1.61 -3.70 -12.15; Si -1.61 -3.70 -12.15; Si -3.21 2.50 12.15; Si 3.21 2.50 12.15; Si 3.21 2.50 -12.15; Si -3.21 2.50 -12.15; W 4.82 0.44 12.13; W -4.82 0.44 12.13; W 4.82 0.44 -12.13; W -4.82 0.44 -12.13; Si 1.61 4.58 12.15; Si -1.61 4.58 12.15; Si 1.61 4.58 -12.15; Si -1.61 4.58 -12.15; W 0.00 -5.76 12.13; W 0.00 -5.76 -12.13; Si 0.00 0.91 14.17; Si -1.61 -1.23 14.17; Si 1.61 -1.23 14.17; W 0.00 -3.27 14.17; Si 3.21 0.91 14.17; Si -3.21 0.91 14.17; W -1.61 2.93 14.17; W 1.61 2.93 14.17; W 3.21 -3.27 14.17; W -3.21 -3.27 14.17; Si 4.82 -1.23 14.17; Si -4.82 -1.23 14.17; Si 0.00 4.97 14.17; Si -6.42 0.91 14.17; Si 6.42 0.91 14.17"}, "run_times": ["relaxations with the learned potential PET-MAD, which propose the guest's sites, 3 runs (81 to 210 atoms): 35 to 191 s each on 16 vCPUs (AMD EPYC, Intel Xeon).", "r²SCAN relaxation, 14 runs (81 to 210 atoms): 40 to 1,067 s each on 8 vCPUs (AMD EPYC, Intel Xeon).", "r²SCAN single point, with a search for lower electronic states, in the DFT code, 4 runs (81 atoms): 146 to 256 s each on 8 vCPUs (AMD EPYC).", "PBEsol stresses of the perfect crystal, for its lattice, in the DFT code (3 atoms): 22 s on 16 vCPUs (AMD EPYC).", "PBEsol single point, with a search for lower electronic states, in the DFT code, 4 runs (81 atoms): 87 to 115 s each on 8 vCPUs (AMD EPYC).", "RPBE stresses of the perfect crystal, for its lattice, in the DFT code (3 atoms): 25 s on 16 vCPUs (AMD EPYC).", "RPBE single point, with a search for lower electronic states, in the DFT code, 4 runs (81 atoms): 85 to 165 s each on 8 vCPUs (AMD EPYC).", "r²SCAN single point, with a search for lower electronic states, in the DFT code, 7 runs (210 atoms): 494 to 1,010 s each on 16 vCPUs (AMD EPYC, Intel Xeon).", "PBEsol single point, with a search for lower electronic states, in the DFT code (210 atoms): 340 s on 16 vCPUs (AMD EPYC).", "PBEsol single point, with a search for lower electronic states, in the DFT code, 2 runs (210 atoms): 21 to 28 s each on one H200.", "RPBE single point, with a search for lower electronic states, in the DFT code (210 atoms): 408 s on 16 vCPUs (Intel Xeon).", "RPBE single point, with a search for lower electronic states, in the DFT code, 2 runs (210 atoms): 19 to 38 s each on one H200.", "r²SCAN single point, with a search for lower electronic states, in the DFT code (210 atoms): 44 s on one H200.", "PBEsol single point, with a search for lower electronic states, in the DFT code, 3 runs (210 to 432 atoms): 21 to 29 s each on one H100.", "RPBE single point, with a search for lower electronic states, in the DFT code, 3 runs (210 to 432 atoms): 24 to 35 s each on one H100.", "r²SCAN relaxation (432 atoms): 23 s on one H100.", "r²SCAN single point, with a search for lower electronic states, in the DFT code, 2 runs (432 atoms): 51 to 53 s each on one H100."]}